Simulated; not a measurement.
{"formula": "Rb3K3SrI8", "space_group": "R-3m", "property": "band gap", "method": {"name": "HSE06, without phonons or spin–orbit coupling, but for the values that name the coupling", "program": "dft"}, "notes": ["The change that spin–orbit coupling makes to the gap is from HSE06 made self-consistent with it."], "structure": {"cell": {"a": 9.978, "c": 25.168}, "sites": [["Rb", "9d", 0.5, 0, 0.5], ["K", "9e", 0.5, 0, 0], ["Sr", "3a", 0, 0, 0], ["I", "6c", 0, 0, 0.2542], ["I", "18h", 0.1568, 0.8432, 0.0746]], "relaxed_in": "r²SCAN+rVV10", "starting_structure": "a calculated one from the Alexandria database"}, "values": {"band_gap_eV": 5.06, "gap_type": "direct", "valence_top_at": "Γ", "conduction_bottom_at": "Γ", "least_direct_gap_eV": 5.06, "band_gap_with_spin_orbit_eV": 4.71, "least_direct_gap_with_spin_orbit_eV": 4.71}, "ground_state": {"method": "r²SCAN+rVV10", "program": "dft", "energy_above_hull_meV_per_atom": 13, "band_gap_eV": 4.59, "band_gap_with_spin_orbit_eV": 4.27, "magnetic_order": "none"}, "notes_on_the_results": {"on_the_method": {"known_error": "In our tests on ten ionic halides to which it gave 4 to 6 eV, HSE06 was 1.1 to 2.6 eV narrower than the measured band gap."}}, "run_times": {"this_property": ["HSE06 single point, 2 runs (15 atoms): 8 s (9 k-points) and 15 s (2×2×2 k-mesh) on 16 vCPUs.", "HSE06+SOC single point (15 atoms, 9 k-points): 31 s on 32 vCPUs (AMD EPYC).", "Together these used 23 vCPU-minutes."]}}